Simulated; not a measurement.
{"formula": "ScZr2TiO", "space_group": "P4/mmm", "property": "electric field gradients and quadrupole couplings", "method": {"name": "r²SCAN", "program": "dft", "known_error": "In our tests on 74 crystals, none a known magnet or with a U, 83 quadrupole couplings lay typically 10% from the measured ones, but small ones can be far off, and in four salts with nearly degenerate d orbitals Fe's Mössbauer splittings were mostly 1.6 to 3 times too large."}, "notes": ["The gradients are for atoms at rest. Vzz is the tensor's principal value of largest size. A coupling is the size of eQVzz/h, for the isotope's tabulated quadrupole moment Q (Stone, IAEA, INDC(NDS)-0833, 2021).", "The gradients are those of the magnetic state, whose order, uneven filling of the orbitals or slight distortion can give a site a gradient or an asymmetry that the structure's symmetry forbids. Where it makes a site's atoms differ, the largest is given. An NQR line leaves out the hyperfine field of that order, which would split it.", "The remaining notes are on the crystal's structure and ground state.", "r²SCAN can give a metal moments that are too large, or that the real one lacks, and can choose the wrong order."], "caution": "Some of these results are doubtful; see the notes after them.", "structure": {"cell": {"a": 4.538, "c": 4.315}, "sites": [["Sc", "1a", 0, 0, 0], ["Zr", "2e", 0, 0.5, 0.5], ["Ti", "1c", 0.5, 0.5, 0], ["O", "1b", 0, 0, 0.5]], "relaxed_in": "r²SCAN", "starting_structure": "a calculated one from the Alexandria database"}, "values": {"sites": {"Sc": {"Vzz_1e21_V_per_m2": -1.35, "asymmetry": 0.0, "Vzz_axis": "along c (towards a neighbouring O)", "isotope": "45Sc", "quadrupole_coupling_size_MHz": 7.18, "highest_NQR_line_MHz": 1.54}, "Zr": {"Vzz_1e21_V_per_m2": 2.24, "asymmetry": 0.34, "isotope": "91Zr", "quadrupole_coupling_size_MHz": 9.54, "highest_NQR_line_MHz": 2.8}, "Ti": {"Vzz_1e21_V_per_m2": 0.28, "asymmetry": 0.0, "isotope": "49Ti", "quadrupole_coupling_size_MHz": 1.64, "highest_NQR_line_MHz": 0.352}, "O": {"Vzz_1e21_V_per_m2": -1.57, "asymmetry": 0.0, "isotope": "17O", "quadrupole_coupling_size_MHz": 0.97, "highest_NQR_line_MHz": 0.291}}}, "ground_state": {"method": "r²SCAN", "program": "dft", "energy_above_hull_meV_per_atom": 92, "magnetic_order": "antiferromagnetic"}, "notes_on_the_results": {"notes": ["At Zr, Ti and O, a coarser mesh of k-points may change the gradient by up to a quarter, or by 0.04 × 10²¹ V/m² where it is small."]}, "run_times": {"this_property": ["r²SCAN single point with electric field gradients, 2 runs (10 atoms, spin-polarised): 20 s (10×10×10 k-mesh) and 32 s (13×13×13 k-mesh) on 16 vCPUs (AMD EPYC)."]}}